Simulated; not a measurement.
{"formula": "ZnTeO4", "space_group": "P2/c", "property": "band gap under pressure", "method": {"name": "r²SCAN, from cells of slightly less and more volume with the shape and atoms relaxed, at 0 K", "program": "dft", "known_error": "In our tests of r²SCAN on nine mostly stiff crystals without moments, the gap's dE/d ln V was on average 1.0 eV from the measured one and its dE/dP 7 meV per GPa, though a soft crystal's error per GPa can be many times that."}, "notes": ["The slopes leave out spin–orbit coupling, which can change them.", "The remaining notes are on the crystal's structure and ground state.", "The gap of an oxide of Zn, Cd, In or tetravalent Sn in r²SCAN is often half the real one."], "structure": {"cell": {"a": 4.702, "b": 5.661, "c": 5.042, "beta": 94.15}, "sites": [["Zn", "2e", 0, 0.1541, 0.25], ["Te", "2f", 0.5, 0.6639, 0.25], ["O", "4g", 0.2406, 0.1236, 0.5921], ["O", "4g", 0.2817, 0.3962, 0.0624]], "relaxed_in": "r²SCAN", "starting_structure": "a calculated one, made by putting other elements into a structure from the Materials Project or the Crystallography Open Database and relaxing it with the learned potential PET-OMat"}, "values": {"gap_slope_with_pressure_meV_per_GPa": 14.6, "gap_slope_with_log_volume_eV": -2.03, "least_direct_gap_slope_with_log_volume_eV": -2.81, "hydrostatic_bulk_modulus_GPa": 139}, "ground_state": {"method": "r²SCAN", "program": "dft", "energy_above_hull_meV_per_atom": 0, "band_gap_eV": 1.49, "band_gap_with_spin_orbit_eV": 1.5, "magnetic_order": "none"}, "notes_on_the_results": {"notes": ["With 2% less and more volume (steps of 0.02 in ln V), and the shape and atoms relaxed, the pressure changes by +2.99 and −2.59 GPa, which is a bulk modulus of 139 GPa. Each 1% of volume changes a by 0.39%, b by 0.40% and c by 0.24%, and the angles too.", "The r²SCAN gap changes by +44 meV when squeezed and by −37 meV when stretched, so dE/d ln V is −2.03 eV and dE/dP is 14.6 meV per GPa.", "The least direct gap changes by +54 meV when squeezed and by −58 meV when stretched, so its dE/d ln V is −2.81 eV and its dE/dP is 20.2 meV per GPa."]}, "run_times": {"this_property": ["r²SCAN relaxation in a fixed cell, 7 runs (12 atoms, 300 k-points): from 11 s (3 steps) to 16 s (5 steps) on 16 vCPUs (AMD EPYC), summing to 98 s.", "r²SCAN single point with band energies, 3 runs (12 atoms, 72 k-points): from 11 s (bands at 75 k-points) to 13 s (bands at 97 k-points) on 4 vCPUs (AMD EPYC), summing to 35 s.", "Together these used 28 vCPU-minutes."]}}